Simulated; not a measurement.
{"formula": "MgTi2O5", "space_group": "Cmcm", "property": "the elastic constants, and the bulk, shear and Young's moduli", "method": {"name": "small strains, starting from the crystal as relaxed in revTPSS", "program": "VASP 6.6.1", "run_in": "revTPSS", "as_run": ["VASP strained the relaxed crystal, in revTPSS."], "in_general": "The cell is strained slightly along each independent direction, its atoms are relaxed, and the elastic constants are read from the stresses, in the ground state's own method and magnetic order. The moduli are Hill's means for a dense polycrystal at 0 K. They say how a perfect crystal gives at first, and nothing of when it yields or breaks. Our DFT code, VASP or ABINIT gives the forces and stresses, and our own scripts fit the constants to them. Outside our DFT code they also relax the atoms, and they correct VASP's stress for its cutoff.", "caveats": ["Real samples have Mg and Ti partly exchanged. This is the fully ordered structure."]}, "notes": ["VASP strained the relaxed crystal, in revTPSS."], "structure": {"cell": {"a": 3.754, "b": 9.752, "c": 10.035}, "sites": [["Mg", "4c", 0, 0.1971, 0.25], ["Ti", "8f", 0, 0.1331, 0.5663], ["O", "4c", 0, 0.7834, 0.25], ["O", "8f", 0, 0.0465, 0.1133], ["O", "8f", 0, 0.3139, 0.0617]], "relaxed_in": "revTPSS", "starting_structure": "a calculated one from the Materials Project"}, "values": {"bulk_modulus_in_GPa": 168, "shear_modulus_in_GPa": 74, "Young's_modulus_in_GPa": 194}, "notes_on_the_results": {"notes": ["Elastic constants in GPa (atoms relaxed under strains of about 1%, x along a and y in the plane of a and b): C₁₁ = 313, C₁₂ = 149, C₁₃ = 106, C₂₂ = 277, C₂₃ = 90.0, C₃₃ = 255, C₄₄ = 78.5, C₅₅ = 83.6, C₆₆ = 50.6.", "A polycrystal, by Hill's mean: bulk modulus 168 GPa, shear modulus 74.1 GPa, Young's modulus 194 GPa, Poisson's ratio 0.31."]}, "run_times": {"this_calculation": ["The learned potential PET-OMat, finite-difference Hessian to precondition DFT's relaxation, 7 runs (16 atoms): 7 to 9 s each on 4 vCPUs (Intel Xeon), summing to 56 s.", "VASP, revTPSS relaxation in a fixed cell for the elastic constants, 7 runs (16 atoms, 108 k-points): from 4.2 min (2 steps) to 7.4 min (3 steps) on 16 vCPUs, summing to 40 min.", "Together these used 11 vCPU-hours."]}}